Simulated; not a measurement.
{"material": "amorphous SiO₂/largely crystalline HfO₂ with an oxide layer of 50% Be and 50% P", "family": "dipole layers between amorphous silica and largely crystalline hafnia", "design": {"dopant": "Be", "codopant": "P", "share": 50}, "added_cations_1e14_per_cm2": {"Be": 3.63, "P": 3.63}, "method": "Learned potentials made this structure. NEP89 quenched the two films, and PET-MAD relaxed them, and then, with every mass set to 25 u, melted the middle of the stack at 5000 K, held it at 3200 K for 4.5 ps, cooled it to 1400 K in 9 ps and then to 100 K, and relaxed it. r²SCAN at 500 eV (PAW, Γ point, dipole correction) then relaxed it for up to 12 steps, towards 0.12 eV/Å. Atoms tagged 0 stayed where the potentials put them, and those tagged 2 moved as one body. The undoped stacks' and crystalline oxides' values were calculated beforehand in the DFT code, with the same PAW files. A threshold shift is the vacuum step of a blank, which is the same stack with a layer of HfO₂, less this stack's. In trials with P alone, no chain of bonds joined the silica to the hafnia in 3 of 16 cells. The shift of such a cell is that of two separate faces with the oxide between them, and not of a bonded gate stack.", "check_against_measurements": "This method missed its check: for six elements, differences between mean shifts were 0.32 V off, where 0.25 was allowed and predicting no change gives 0.44. That supports a large change's direction, and not its size. The other quantities are unchecked. No measured shift was compared for Be. No measured shift was compared for P.", "limits": "There is no silicon channel, gate metal or fixed charge, and the layer was put at the interface by hand. The potentials have no explicit long-range electrostatics. PET-MAD's energies favour large dipoles more than r²SCAN's do, so it probably exaggerates differences between layers. The slab's free faces can set its gap. The melt's height is fixed by an assumed volume for each oxide, which the added thickness mostly repeats.", "note": "This is one small glass. Its step scatters from glass to glass by 0.6 to 1.2 V, depending on the layer, so only the mean of many is a prediction. A state's shares are as the DFT code divides it among the atoms, and another division would give other shares.", "zero_of_the_shifts": "The blank only adds HfO₂ to HfO₂, which should shift nothing, yet its vacuum step lies 0.26 ± 0.05 V from that of the stack with no layer, for an unknown cause. So the zero of these shifts is unsure by about that much, and those from the blank were mostly more negative than the measured ones. This layer's mean shift is negative from the blank and positive from the stack with no layer, so the calculation doesn't show which way it moves a threshold.", "threshold_shift_of_all_cells_V": {"mean": -0.254, "standard_error": 0.106, "cells": 126, "mean_from_the_stack_with_no_layer": 0.026}, "r2SCAN": {"vacuum_step_hafnia_less_silica_eV": -0.89, "slab_gap_eV": 4.413, "highest_filled_state_shares": {"O": 0.95, "Si": 0.0, "Hf": 0.05, "Be": 0.0, "P": 0.0}, "lowest_empty_state_shares": {"O": 0.42, "Si": 0.0, "Hf": 0.57, "Be": 0.01, "P": 0.0}, "threshold_shift_V": 0.116, "largest_force_left_eV_per_angstrom": 0.104, "dopants": {"Be": {"effective_coordination_number": 3.34, "oxygen_bond_angstrom": 1.603, "share_of_its_oxygens_on_Si": 0.45, "share_of_its_oxygens_on_Hf": 0.55}, "P": {"effective_coordination_number": 3.95, "oxygen_bond_angstrom": 1.54, "share_of_its_oxygens_on_Si": 0.0, "share_of_its_oxygens_on_Hf": 0.88}}, "Si_O_Si_bridges": 45, "oxygens_on_one_Si": 6, "O_O_bonds": 0}, "structure_from_the_learned_potentials": {"cell_angstrom": [10.5, 10.5, 29.0], "elements": "O O O O O O Si O O O O Si O Si O O O O O O Si Si O O O Si O O Si Si O O Si O O O Si Si O O O Si O Si O Si O O O O O Si Si Si O O Si Si O Si O Si O Si O O O Si O O O Si O O O Hf O O O Hf Hf Hf O O O Hf Hf O O O O O O O O O O O Hf O O Hf O Hf O Hf O O Hf Hf O O Hf O O Hf Hf Hf O O O O O Hf Hf Hf O O O O O O Hf O O O Hf Hf O O Hf Hf O O O O Be Be P O Be Be O O P O O O O O O P O O O P", "tags": "1000110101101101010001000110101111010011010010111001100011011011001000101211222212112122121222211111122121122121211221122221211112122112111222121111111111111111111111", "positions_angstrom": [[0.062, 5.296, 12.509], [0.661, 9.747, 8.22], [6.392, 0.08, 5.955], [7.056, 6.276, 7.845], [9.104, 1.02, 11.777], [6.58, 4.431, 9.696], [3.548, 4.322, 8.467], [0.564, 0.651, 13.381], [1.014, 5.761, 5.597], [3.655, 8.887, 12.737], [9.861, 8.335, 15.376], [2.032, 4.522, 5.896], [2.343, 8.678, 10.272], [6.486, 9.338, 10.007], [0.21, 8.219, 6.102], [8.602, 2.066, 9.488], [8.786, 9.761, 6.945], [3.641, 5.392, 9.635], [6.623, 9.384, 8.369], [3.448, 2.837, 9.114], [7.683, 5.137, 8.776], [3.675, 8.454, 11.162], [4.848, 4.446, 7.497], [6.923, 8.059, 6.02], [3.56, 4.6, 5.244], [10.354, 6.045, 9.571], [5.024, 4.391, 11.766], [0.083, 6.417, 8.008], [1.678, 9.976, 9.517], [8.781, 2.547, 7.969], [7.321, 8.143, 10.745], [2.488, 4.648, 11.893], [0.441, 1.39, 14.844], [4.342, 8.584, 16.71], [0.452, 0.403, 5.842], [0.64, 2.74, 11.8], [10.4, 6.648, 6.398], [6.131, 1.59, 6.522], [0.628, 4.665, 9.995], [9.045, 7.465, 12.661], [1.228, 3.154, 5.447], [0.934, 4.304, 11.567], [7.602, 1.926, 7.082], [0.953, 1.858, 6.408], [0.258, 7.147, 10.692], [5.069, 4.354, 5.891], [8.767, 5.816, 9.754], [4.928, 9.086, 10.38], [7.198, 2.841, 11.617], [2.431, 1.623, 7.017], [10.278, 2.245, 7.462], [0.208, 1.181, 11.873], [7.896, 1.565, 10.86], [3.51, 1.493, 8.21], [5.62, 2.829, 5.57], [5.017, 1.381, 7.676], [7.507, 7.253, 12.143], [6.583, 4.324, 11.325], [8.871, 6.285, 5.912], [3.797, 5.293, 11.24], [0.923, 0.345, 10.674], [7.275, 6.494, 6.253], [7.3, 5.62, 11.959], [0.072, 6.947, 12.339], [2.263, 4.556, 7.508], [8.531, 4.134, 7.837], [6.895, 0.328, 10.56], [10.399, 9.663, 6.774], [6.222, 5.468, 5.498], [3.064, 0.186, 9.019], [1.261, 7.619, 13.186], [7.186, 9.444, 6.834], [9.298, 1.385, 18.015], [4.019, 10.211, 23.744], [2.219, 8.809, 15.275], [9.215, 8.02, 19.579], [9.256, 2.565, 21.742], [7.515, 7.771, 23.698], [7.521, 10.214, 23.746], [5.766, 3.812, 23.326], [5.772, 2.399, 19.276], [7.518, 1.154, 22.221], [1.769, 1.679, 17.892], [7.575, 1.283, 20.126], [4.017, 2.518, 23.693], [0.45, 0.157, 18.207], [4.021, 6.399, 22.22], [9.268, 0.035, 21.932], [4.083, 2.688, 18.108], [4.016, 4.962, 23.752], [0.354, 6.585, 20.093], [2.262, 2.558, 21.741], [0.522, 4.958, 23.756], [9.263, 7.812, 21.741], [5.77, 0.036, 21.929], [9.176, 4.116, 18.071], [0.471, 1.288, 20.022], [6.597, 1.049, 17.943], [2.424, 2.661, 19.566], [7.305, 3.784, 19.748], [7.551, 6.615, 20.117], [5.771, 9.064, 23.318], [5.764, 2.562, 21.738], [7.514, 5.354, 18.49], [7.516, 4.963, 23.756], [9.254, 2.694, 19.632], [3.064, 4.65, 19.175], [0.512, 2.516, 23.697], [9.265, 3.813, 23.331], [5.671, 7.95, 19.646], [5.77, 5.283, 21.936], [2.184, 9.398, 17.69], [7.518, 6.402, 22.226], [4.008, 6.79, 20.132], [4.079, 6.871, 11.576], [2.272, 9.061, 23.319], [0.522, 6.396, 22.224], [5.466, 7.014, 15.931], [9.539, 2.096, 15.168], [2.278, 7.808, 21.734], [7.511, 2.52, 23.699], [4.025, 7.769, 23.692], [9.27, 5.286, 21.944], [2.502, 8.135, 19.652], [4.018, 1.15, 22.219], [0.292, 5.328, 18.508], [0.539, 3.794, 19.744], [7.397, 9.178, 19.485], [0.498, 9.111, 19.554], [0.527, 7.767, 23.69], [4.139, 9.209, 19.522], [2.27, 5.28, 21.934], [9.269, 9.065, 23.324], [9.19, 6.583, 18.134], [7.462, 7.857, 16.096], [0.52, 10.208, 23.749], [8.093, 1.489, 16.36], [3.093, 2.267, 16.391], [4.057, 1.573, 20.187], [2.266, 0.032, 21.93], [0.517, 1.148, 22.223], [2.268, 3.812, 23.326], [3.536, 0.33, 16.073], [5.771, 7.811, 21.734], [6.926, 2.762, 15.35], [9.231, 9.153, 17.61], [4.834, 7.736, 13.178], [2.679, 8.015, 13.816], [3.104, 9.411, 16.437], [4.572, 3.372, 15.539], [7.304, 0.17, 19.085], [0.645, 9.18, 15.282], [6.309, 5.217, 15.404], [6.088, 6.78, 18.008], [8.642, 8.807, 16.172], [4.088, 5.69, 16.944], [8.087, 10.164, 15.646], [2.091, 6.683, 18.129], [1.814, 4.516, 17.106], [6.288, 3.867, 17.46], [4.121, 7.181, 14.441], [2.921, 5.369, 17.812], [1.68, 2.383, 15.03], [0.517, 0.12, 15.937], [6.368, 7.74, 13.184], [5.978, 3.816, 15.916]]}, "structure_after_r2SCAN": {"cell_angstrom": [10.5, 10.5, 29.0], "elements": "O O O O O O Si O O O O Si O Si O O O O O O Si Si O O O Si O O Si Si O O Si O O O Si Si O O O Si O Si O Si O O O O O Si Si Si O O Si Si O Si O Si O Si O O O Si O O O Si O O O Hf O O O Hf Hf Hf O O O Hf Hf O O O O O O O O O O O Hf O O Hf O Hf O Hf O O Hf Hf O O Hf O O Hf Hf Hf O O O O O Hf Hf Hf O O O O O O Hf O O O Hf Hf O O Hf Hf O O O O Be Be P O Be Be O O P O O O O O O P O O O P", "tags": "1000110101101101010001000110101111010011010010111001100011011011001000101211222212112122121222211111122121122121211221122221211112122112111222121111111111111111111111", "positions_angstrom": [[0.005, 5.312, 12.474], [0.661, 9.747, 8.22], [6.392, 0.08, 5.955], [7.056, 6.276, 7.845], [9.083, 0.996, 11.728], [6.566, 4.428, 9.681], [3.548, 4.322, 8.467], [0.579, 0.667, 13.261], [1.014, 5.761, 5.597], [3.597, 8.938, 12.572], [9.881, 8.674, 14.998], [2.032, 4.522, 5.896], [2.304, 8.608, 10.145], [6.451, 9.336, 9.993], [0.21, 8.219, 6.102], [8.584, 2.061, 9.482], [8.786, 9.761, 6.945], [3.614, 5.399, 9.629], [6.623, 9.384, 8.369], [3.448, 2.837, 9.114], [7.683, 5.137, 8.776], [3.637, 8.454, 11.039], [4.848, 4.446, 7.497], [6.923, 8.059, 6.02], [3.56, 4.6, 5.244], [10.327, 6.07, 9.565], [4.975, 4.355, 11.734], [0.083, 6.417, 8.008], [1.679, 9.964, 9.477], [8.781, 2.547, 7.969], [7.222, 8.144, 10.802], [2.448, 4.675, 11.896], [0.389, 1.626, 14.598], [4.395, 8.93, 16.266], [0.452, 0.403, 5.842], [0.582, 2.759, 11.708], [10.4, 6.648, 6.398], [6.131, 1.59, 6.522], [0.634, 4.715, 9.98], [8.95, 7.436, 12.668], [1.228, 3.154, 5.447], [0.898, 4.33, 11.549], [7.602, 1.926, 7.082], [0.953, 1.858, 6.408], [0.167, 7.198, 10.675], [5.069, 4.354, 5.891], [8.747, 5.814, 9.766], [4.882, 9.064, 10.245], [7.162, 2.824, 11.597], [2.431, 1.623, 7.017], [10.278, 2.245, 7.462], [0.184, 1.191, 11.768], [7.861, 1.553, 10.84], [3.51, 1.493, 8.21], [5.62, 2.829, 5.57], [5.017, 1.381, 7.676], [7.415, 7.23, 12.176], [6.538, 4.301, 11.306], [8.871, 6.285, 5.912], [3.765, 5.284, 11.23], [0.92, 0.341, 10.61], [7.275, 6.494, 6.253], [7.214, 5.611, 11.957], [-0.012, 6.967, 12.316], [2.263, 4.556, 7.508], [8.531, 4.134, 7.837], [6.849, 0.32, 10.555], [10.399, 9.663, 6.774], [6.222, 5.468, 5.498], [3.064, 0.186, 9.019], [1.192, 7.66, 13.101], [7.186, 9.444, 6.834], [9.237, 1.621, 17.635], [3.97, 10.473, 23.344], [2.21, 9.138, 14.963], [9.188, 8.26, 19.178], [9.207, 2.826, 21.342], [7.467, 8.033, 23.298], [7.472, 10.476, 23.346], [5.718, 4.074, 22.926], [5.723, 2.657, 18.892], [7.469, 1.416, 21.821], [1.724, 1.97, 17.54], [7.52, 1.539, 19.73], [3.968, 2.78, 23.293], [0.424, 0.419, 17.87], [3.973, 6.66, 21.82], [9.22, 0.296, 21.532], [4.024, 3.048, 17.761], [3.967, 5.223, 23.352], [0.32, 6.824, 19.691], [2.213, 2.82, 21.341], [0.473, 5.22, 23.356], [9.215, 8.074, 21.34], [5.722, 0.297, 21.529], [9.138, 4.356, 17.673], [0.41, 1.547, 19.649], [6.524, 1.277, 17.562], [2.374, 2.942, 19.2], [7.261, 4.047, 19.357], [7.511, 6.857, 19.714], [5.722, 9.325, 22.918], [5.715, 2.824, 21.338], [7.488, 5.606, 18.08], [7.468, 5.225, 23.356], [9.188, 2.948, 19.23], [2.901, 4.949, 18.832], [0.463, 2.778, 23.296], [9.217, 4.075, 22.93], [5.645, 8.204, 19.246], [5.721, 5.544, 21.536], [2.227, 9.695, 17.364], [7.47, 6.663, 21.826], [3.977, 7.038, 19.712], [4.085, 6.877, 11.524], [2.223, 9.322, 22.919], [0.473, 6.657, 21.824], [5.494, 7.272, 15.537], [9.463, 2.308, 14.804], [2.229, 8.069, 21.334], [7.462, 2.782, 23.299], [3.977, 8.031, 23.292], [9.221, 5.548, 21.544], [2.477, 8.393, 19.244], [3.969, 1.411, 21.818], [0.277, 5.562, 18.118], [0.469, 4.039, 19.358], [7.363, 9.433, 19.104], [0.477, 9.346, 19.184], [0.478, 8.028, 23.29], [4.126, 9.459, 19.143], [2.221, 5.542, 21.534], [9.22, 9.327, 22.924], [9.174, 6.818, 17.745], [7.523, 8.068, 15.73], [0.471, 10.469, 23.349], [8.004, 1.724, 16.004], [2.999, 2.642, 16.045], [4.011, 1.823, 19.785], [2.218, 0.294, 21.53], [0.468, 1.41, 21.823], [2.219, 4.074, 22.926], [3.492, 0.689, 15.746], [5.722, 8.073, 21.334], [6.845, 2.973, 14.94], [9.217, 9.398, 17.254], [4.666, 7.664, 12.99], [2.598, 8.098, 13.697], [3.129, 9.748, 16.096], [4.52, 3.664, 15.166], [7.252, 0.416, 18.7], [0.651, 9.534, 14.917], [6.323, 5.446, 15.077], [6.099, 7.062, 17.591], [8.651, 9.067, 15.81], [4.123, 5.943, 16.67], [8.041, 10.407, 15.295], [2.041, 6.946, 17.689], [1.856, 4.739, 16.679], [6.277, 4.053, 17.08], [3.921, 7.216, 14.256], [2.898, 5.637, 17.441], [1.589, 2.669, 14.671], [0.494, 0.408, 15.716], [6.23, 7.683, 13.234], [5.941, 4.046, 15.544]]}, "run_times": ["melt and quench of 2 cells with the learned potential PET-MAD, 64 runs (166 atoms): 2,256 to 5,092 s each on 4 vCPUs (AMD EPYC, Intel Xeon).", "r²SCAN relaxation, 126 runs (166 atoms): 120 to 810 s each on 16 vCPUs (AMD EPYC, Intel Xeon).", "HSE06 single point, 4 runs (166 atoms): 592 to 668 s each on 16 vCPUs (AMD EPYC, Intel Xeon)."]}